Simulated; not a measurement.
{"formula": "KTl5Br6", "space_group": "C2/m", "property": "orbital make-up of the electronic states", "method": {"name": "r²SCAN+rVV10, with Löwdin's projections of the states", "program": "our DFT code", "known_error": "In our tests on 61 crystals, our DFT code and VASP agreed within 0.05 eV on a centre and 1 point on a share nine times in ten, but another choice of orbitals often changes a share by 10 to 60% of itself, and typically moves a centre by 0.1 eV, or by 0.3 for an early metal's d and 0.7 for a metal's p."}, "notes": ["Our DFT code projects the states on free atoms' orbitals, made orthogonal by Löwdin's method, and our own script averages over energy, so counts and shares are approximate.", "A shell's centre is the mean energy of the middle 80% of its filled states, over all its element's atoms, and its marks are the means around their 10% and 90% points. Its count includes its share of the bonds, so a formally empty shell has one too.", "Energies are from the valence-band top, and states are counted down to −17 eV. A shell may have gaps between its marks, so its centre is a mean and needn't be a level. Weight in a distant band can pull a mark far out, and the centre too.", "The shares of the highest filled and the lowest empty state are means over any states that are degenerate with them. Those within 0.3 eV can differ, since a flatter band nearby can outweigh that state.", "The rest of the states lies in shells that aren't named, such as most elements' outer s, or in no orbital, as between the atoms. Most metals' empty p shells aren't projected on, so their neighbours' counts and shares take in part of that weight.", "These states are calculated without spin–orbit coupling, which would split Br 4p and Tl 6p.", "The remaining notes are on the crystal's structure and ground state.", "Without spin–orbit coupling, the gap in r²SCAN+rVV10 of a halide of Tl or Pb is typically about 10% too narrow.", "With spin–orbit coupling a gap in r²SCAN+rVV10 is usually too narrow, so it needn't be nearer the real one than the gap without."], "structure": {"cell": {"a": 8.08, "b": 13.973, "c": 8.071, "beta": 109.43}, "sites": [["K", "2a", 0, 0, 0], ["Tl", "2d", 0, 0.5, 0.5], ["Tl", "4g", 0, 0.3341, 0], ["Tl", "4h", 0, 0.1684, 0.5], ["Br", "4i", 0.2439, 0, 0.7493], ["Br", "8j", 0.2455, 0.1642, 0.2455]], "relaxed_in": "r²SCAN+rVV10", "starting_structure": "a calculated one from the Alexandria database"}, "values": {"filled_shells": {"K 3p": {"electrons_per_atom": 6.0, "centre_eV": -12.68, "lower_mark_eV": -12.8, "upper_mark_eV": -12.7}, "Tl 6s": {"electrons_per_atom": 1.9, "centre_eV": -3.76, "lower_mark_eV": -5.0, "upper_mark_eV": -0.5}, "Tl 6p": {"electrons_per_atom": 0.8, "centre_eV": null, "lower_mark_eV": null, "upper_mark_eV": -1.4}, "Br 4p": {"electrons_per_atom": 5.4, "centre_eV": -1.86, "lower_mark_eV": -3.5, "upper_mark_eV": -0.7}}, "shares_within_0.3_eV_of_the_valence_band_top_percent": {"Br 4p": 63, "Tl 6s": 33, "Tl 6p": 3, "the rest": 1}, "shares_within_0.3_eV_of_the_conduction_band_bottom_percent": {"Tl 6p": 82, "Br 4p": 4, "Tl 6s": 1, "the rest": 14}, "shares_of_the_highest_filled_state_percent": {"Br 4p": 63, "Tl 6s": 34, "Tl 6p": 1, "the rest": 2}, "shares_of_the_lowest_empty_state_percent": {"Tl 6p": 84, "Br 4p": 2, "the rest": 14}}, "ground_state": {"method": "r²SCAN+rVV10", "program": "our DFT code", "energy_above_hull_meV_per_atom": 28, "magnetic_order": "none"}, "notes_on_the_results": {"notes": ["Part of Tl 6p lies far down, among the s bands, which pull its lower mark down to −14.2 eV, and can pull its centre too, which comes out at −4.01 eV, so neither is given as a value.", "The highest energy at which K 3p holds most of the states is −12.65 eV, and the next band begins 2.35 eV above that."]}, "run_times": {"this_property": ["Our DFT code, r²SCAN+rVV10 single point with density of states (12 atoms, 4×4×4 k-mesh, 648-point k-mesh for the density of states): 27 s on 16 vCPUs (AMD EPYC)."]}}